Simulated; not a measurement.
{"formula": "Cu3Ag", "space_group": "C2/m", "property": "relaxed structure and formation energy", "method": {"name": "r²SCAN", "program": "dft", "known_error": "On alloys and other crystals with few anions or none in our tests, it missed measured formation enthalpies by 0.05 eV per atom and volumes by 1.5% on average. Its competing phases and elements may have used any of our builds. Put on one zero, their energies agreed within 0.13 meV per atom in nine of ten, but about one magnetic run in fifty ended in another state."}, "notes": ["A learned potential took the relaxation's first steps, and DFT finished it. No distortion of lower symmetry was looked for, except any that an order of spins or orbitals brings, so the crystal may be unstable against one.", "The hull is built from a list of measured and predicted phases of these elements, in the same method. Most of those were relaxed by a learned potential and then loosely by DFT, which in a few left the potential's cell as it was.", "In our tests the cohesive energies of 22 transition metals missed by 0.4 eV per atom on average, and a compound carries its elements' errors in proportion.", "The states at the Fermi level are averaged over about 0.1 eV.", "A label such as Cu1 counts that element's sites, in the structure's order.", "The formation energy is relative to fcc Cu and fcc Ag."], "values": {"formation_energy_eV_per_atom": 0.09, "energy_above_hull_meV_per_atom": 90, "cohesive_energy_eV_per_atom": 3.55, "band_gap_eV": 0.0, "states_at_fermi_level_per_eV_per_atom": 0.27, "unenhanced_sommerfeld_coefficient_mJ_per_K2_per_mol_of_atoms": 0.64, "density_g_per_cm3": 9.55, "volume_Å3_per_atom": 12.97, "magnetic_order": "none", "dimensions_of_bonding": 3, "is_polar": false, "nearest_neighbours_Å": {"Cu–Cu": 2.48, "Cu–Ag": 2.63}, "neighbours": {"Cu1": "5 Cu (2 at 2.48, 1 at 2.50 and 2 at 2.68 Å) and 6 Ag (4 at 2.63 and 2 at 2.72 Å)", "Cu2": "10 Cu at 2.50 to 2.68 Å and 2 Ag at 2.76 Å [cuboctahedron]", "Cu3": "11 Cu at 2.48 to 2.68 Å and 1 Ag at 2.79 Å [cuboctahedron]", "Ag": "9 Cu at 2.63 to 2.79 Å and 4 Ag (2 at 2.68, 1 at 2.98 and 1 at 3.03 Å)"}, "lowest_mixture_of_other_formulas": [{"formula": "Cu", "share_of_atoms": 0.75}, {"formula": "Ag", "share_of_atoms": 0.25}], "energy_above_that_mixture_meV_per_atom": 90}, "structure": {"cell": {"a": 17.321, "b": 2.679, "c": 4.473, "beta": 89.18}, "sites": [["Cu", "4i", 0.0786, 0, 0.2416], ["Cu", "4i", 0.192, 0, 0.5829], ["Cu", "4i", 0.3075, 0, 0.9199], ["Ag", "4i", 0.4419, 0, 0.2569]], "relaxed_in": "r²SCAN", "before_relaxation": {"source": "a calculated one from the Open Quantum Materials Database", "space_group": "C2/m", "cell": {"a": 17.497, "b": 2.689, "c": 4.552, "beta": 90.19}, "sites": [["Cu", "4i", 0.0779, 0, 0.2312], ["Cu", "4i", 0.192, 0, 0.5772], ["Cu", "4i", 0.3077, 0, 0.9249], ["Ag", "4i", 0.4413, 0, 0.2668]]}}, "notes_on_the_results": {"notes": ["Another structure of this formula, one from OQMD in space group P4/nmm, lies 32 meV per atom below the crystal. That structure has a formation energy of 0.058 eV per atom and 12.9 Å³ per atom, and is listed with 8 atoms in its primitive cell. On its own mesh of k-points, that structure's gap is zero in r²SCAN.", "No lower state came from starting with parallel spins."]}, "run_times": {"relaxation_and_ground_state": ["The learned potential PET-MAD, first guess at the structure, which DFT may not use (8 atoms): 9 s on 4 vCPUs (Intel Xeon).", "r²SCAN single point, 4 runs (8 atoms): from 12 s (100 k-points, spin-polarised) to 20 s (320 k-points, spin-polarised, light settings) on 4 vCPUs (AMD EPYC), summing to 62 s.", "r²SCAN single point (8 atoms, 960 k-points): 14 s on 16 vCPUs (AMD EPYC).", "r²SCAN relaxation, 2 runs (8 atoms): 14 s (392 k-points, 7 steps) and 20 s (960 k-points, 5 steps) on 16 vCPUs (AMD EPYC).", "r²SCAN single point with band energies (8 atoms, 450 k-points, bands at 561 k-points): 14 s on 16 vCPUs (AMD EPYC).", "Together these used 21 vCPU-minutes."]}}